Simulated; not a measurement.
{"formula": "TbHo3S6", "space_group": "P2_1/m", "property": "point defect", "of": {"defect": "Tb vacancy"}, "method": {"name": "r²SCAN supercell at one k-point, searched from several starting structures in PBEsol, corrected for its size, and set against HSE06's band edges", "program": "VASP 6.6.1, with our DFT code for the band edges and the permittivity, and pydefect 0.10.1 for the correction"}, "notes": ["Charges from +1 to −3 were calculated, in a supercell of 60 atoms whose images lie 11.0 Å apart. There, at one mean-value k-point, away from Γ, VASP relaxed 43 defect structures with PBEsol, and then, with r²SCAN, the best at each charge that the defect held. A relaxation stops, often at its first step in the second functional, once it is predicted to gain under 4 meV more in the first or 8 meV in the second, and that gain is counted. One that runs out of steps may have up to 50 meV left. The size correction (after Kumagai and Oba) uses a static permittivity of 14.6 to 17.7 by axis.", "At a charge of −1 or above, the vacancy's holes can bond the anions around it in many ways. So further starting structures brought those anions together, or moved one towards the empty site. The most promising new structures, if any, were also relaxed in r²SCAN, and count where it finds them clearly lower. A still lower one isn't ruled out.", "Only the nearest neighbours are listed, so longer bonds may be left out.", "The remaining notes are on the crystal's structure and ground state.", "Tb and Ho are calculated as trivalent, with their 4f electrons held in the core, so those moments and levels are left out. Their PAW files are pslibrary's, regenerated with an added f projector that was set by agreement with VASP.", "The gap in r²SCAN is typically 20 to 30% too narrow, by our tests."], "structure": {"cell": {"a": 10.966, "b": 3.925, "c": 11.233, "beta": 108.77}, "sites": [["Tb", "2e", 0.0452, 0.25, 0.1913], ["Ho", "2e", 0.1611, 0.25, 0.5843], ["Ho", "2e", 0.4343, 0.25, 0.3317], ["Ho", "2e", 0.682, 0.25, 0.0032], ["S", "2e", 0.1122, 0.25, 0.9626], ["S", "2e", 0.3973, 0.25, 0.5623], ["S", "2e", 0.4774, 0.25, 0.1127], ["S", "2e", 0.7433, 0.25, 0.7757], ["S", "2e", 0.8077, 0.25, 0.2509], ["S", "2e", 0.9184, 0.25, 0.5975]], "relaxed_in": "r²SCAN", "starting_structure": "a calculated one from the Alexandria database"}, "values": {"host_band_gap_eV": 1.9, "stable_charges": [1, -1, -3], "further_charges_may_be_stable": true, "transition_levels": [{"charges": "+1/-1", "above_valence_band_eV": 0.67, "below_conduction_band_eV": 1.22}, {"charges": "-1/-3", "above_valence_band_eV": 0.95, "below_conduction_band_eV": 0.94}], "formation_energy_with_fermi_level_at_valence_band_top_eV": {"+1": 1.71, "0": 2.94, "-1": 3.05, "-3": 4.95}, "formation_energy_with_fermi_level_in_mid_gap_eV": 2.1, "growth_for_these_energies": {"favours_the_defect": "most", "chemical_potentials_from_elements_at_0_K_eV": {"Tb": -5.96}, "in_equilibrium_with": ["solid Tb₂S₃ from the Materials Project", "solid TbS₂ from the Materials Project"]}, "opposite_growth": {"chemical_potentials_from_elements_at_0_K_eV": {"Tb": -2.28}, "in_equilibrium_with": ["solid Ho₂S₃ (structure by analogy)", "solid Tb₂S₃ from the Materials Project", "solid Tb₄HoS₇ from Alexandria"], "adds_to_formation_energy_eV": 3.68}}, "ground_state": {"method": "r²SCAN", "program": "our DFT code", "energy_above_hull_meV_per_atom": 3, "magnetic_order_without_4f_moments": "none"}, "notes_on_the_results": {"notes": ["Aligned by the mean electrostatic potential, HSE06's valence-band top lies 0.36 eV below r²SCAN's, and its conduction-band bottom 0.10 eV above r²SCAN's, whose gap is 1.44 eV with the supercell's settings. The 4f electrons of Tb and Ho are held in the core, so any band edge, level or trapping that they would bring is left out. Unless it is said below, a deep level stays put while those edges move, so its depth changes by that edge's shift.", "The level (+1/−1) takes more than one electron at once (negative U), and there the charge 0 lies 0.57 eV higher. The level (−1/−3) takes more than one electron at once, but there the charge −2 lies 0.04 eV higher with its hole self-trapped (and its self-interaction taken out), so near that a negative U isn't shown.", "At a charge of −3, its 8 nearest S (at first 2.81 to 3.00 Å away) move about 0.1 Å outwards. At a charge of −1, its 8 nearest S (at first 2.81 to 3.00 Å away) move by up to 0.2 Å outwards and 0.6 Å inwards, and two S have formed a bond of 2.11 Å. At a charge of +1, one S atom nearby moves 2.2 Å towards the site, and then has 2 S at 2.09 to 2.16 Å.", "These energies put the crystal 3 meV per atom above its competing phases of other formulas, which is within the functional's error, so it is taken as level with them, which narrows the chemical potentials' range or fixes them.", "The following capture's numbers are only for information, and aren't settled, since one of its two states is never stable. At a charge of −2 the defect can capture an electron from the conduction-band bottom, which frees 0.98 eV. The atoms then move, by 3.5 amu^½ Å in mass-weighted distance, and give 0.55 eV to phonons, so the emission peaks at 0.44 eV. Of that relaxation, 0.22 eV is the correction for the cell's size, mostly for the ions' polarisation beyond it. The motion and its forces are only those within the cell. By the forces that set off that motion, the phonons' mean energy is 24 meV, and so the Huang–Rhys factor is 23. That makes the band 0.27 eV wide at half its height in the cold, and 0.41 eV at 300 K. The two states' parabolas cross 0.09 eV up, which is the classical barrier to capture without light. Any error in HSE06's gap passes into these energies. This capture is at the level (−2/−3), 0.91 eV above the valence-band top and 0.98 eV below the conduction-band bottom. That isn't among the levels above, since the state at a charge of −2 misses being stable by 0.04 eV where it comes nearest. In that state the hole traps itself. 57% of its orbital is on one S, with 7% on another S nearby. The first S's 2 bonds to Tb, of 2.73 Å, lengthen by 0.08 Å, and its 2 bonds to Ho, of 2.87 Å, lengthen by 0.11 Å.", "With the Fermi level at the valence-band top, the formation energy is 4.04 eV at a charge of −2. By these runs that charge is never stable.", "With the Fermi level less than 0.25 eV below the conduction-band bottom its energy is below zero, so it would form until it had pushed the Fermi level back."], "on_the_method": {"known_error": "This sort of defect wasn't checked systematically, but donors' levels deeper than 0.1 eV were 0.4 eV from measured ones on average, and anion vacancies' 0.6 eV; formation energies were 0.5 eV off for Schottky and Frenkel pairs, nearly all in halides, and a like calculation of neutral oxygen vacancies was 0.8 eV off."}}, "run_times": {"this_property": ["Our DFT code, r²SCAN single point (20 atoms, 24 k-points): 16 s on 4 vCPUs (Intel Xeon).", "Our DFT code, HSE06 single point (20 atoms, 48 k-points): 2.0 min on 32 vCPUs (Intel Xeon).", "Our DFT code, r²SCAN single point with band energies (20 atoms, 48 k-points, bands at 4 k-points): 31 s on 4 vCPUs (Intel Xeon).", "Our DFT code, r²SCAN DFPT Γ-point phonons, permittivity and Born charges with their ground state (20 atoms, 48 k-points, 336-point k-mesh for the field's response in a reduced basis): 26 min on 16 vCPUs (Intel Xeon).", "pydefect, finite-size charge corrections, 51 runs: 2 to 5 s each on 4 vCPUs, summing to 1.9 min.", "Its runs, timed or not, include those on the perfect crystal, and any on an element, but not those behind its hull of competing phases."]}}